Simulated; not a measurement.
{"formula": "ScTa3Ru4", "space_group": "Pmmm", "property": "Bader charges", "method": {"name": "r²SCAN, with Bader's analysis of the density", "program": "our DFT code", "known_error": "In our tests on over 100 crystals, our DFT code's and VASP's mean charges of an element differed by 0.01 e in the median, and by about 0.3 e at most, in perchlorates, where our DFT code's match a calculation with all the electrons."}, "notes": ["Sites are numbered by element in the order of the structure's list, and are given only where an element's atoms differ by 0.05 e or more.", "A Bader charge is not an oxidation state: in a salt it's usually smaller, and in an alloy it also counts how the atoms share the space.", "Our own script averages the atoms' charges, and gives any maximum of the density on a bond between two like atoms of a non-metal or metalloid to those atoms.", "Electrons between the atoms, as in an electride, count as an atom's unless the density has a maximum there.", "The values leave out spin–orbit coupling.", "The remaining notes are on the crystal's structure and ground state.", "The magnetic orders were compared without spin–orbit coupling, which is strong on Ru, and can change which is lowest."], "caution": "The crystal's structure or ground state is in some doubt; see the notes after the results.", "values": {"mean_charges_e": {"Sc": 1.54, "Ta": 1.19, "Ru": -1.28}, "charges_of_unlike_sites_e": {"Ta1": 1.25, "Ta2": 1.16, "Ru1": -1.36, "Ru2": -1.18, "Ru3": -1.28}, "mean_basin_volumes_Å3": {"Sc": 9.5, "Ta": 13.7, "Ru": 19.0}}, "structure": {"cell": {"a": 3.143, "b": 4.497, "c": 8.954}, "sites": [["Sc", "1a", 0, 0, 0], ["Ta", "1c", 0, 0, 0.5], ["Ta", "2r", 0, 0.5, 0.2487], ["Ru", "1f", 0.5, 0.5, 0], ["Ru", "1h", 0.5, 0.5, 0.5], ["Ru", "2s", 0.5, 0, 0.257]], "relaxed_in": "r²SCAN", "starting_structure": "a calculated one from the Alexandria database"}, "ground_state": {"method": "r²SCAN", "program": "our DFT code", "energy_above_hull_meV_per_atom": 47, "magnetic_order": "ferromagnetic", "kind_of_order_is_decided_in_this_method": false}, "notes_on_the_results": {"notes": ["The remaining notes are on the crystal's structure and ground state.", "The magnetic order is undecided, since the lowest states are too close to rank with confidence. DFT often gives a metal weak moments that the real one lacks, so this one's may not be real."]}, "run_times": {"this_property": ["Our DFT code, r²SCAN single point with Bader charges (8 atoms, 704 k-points, spin-polarised): 42 s on 16 vCPUs (AMD EPYC)."]}}